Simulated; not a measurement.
{"formula": "BaAg2GeS4", "space_group": "I-42m", "property": "Seebeck coefficient against doping and temperature", "of": {"carriers": "electrons"}, "method": {"name": "Boltzmann equation at a constant relaxation time, on HSE06's bands with spin–orbit coupling, as our own script fitted them to its levels and r²SCAN's", "program": "The DFT code and BoltzTraP2 26.3.1"}, "notes": ["BoltzTraP2 interpolated the bands from 96 k-points that symmetry leaves distinct, and misses further points near the edges by about 1 meV.", "Each mass is that of one parabolic band with as many electrons and the same conductivity or Seebeck coefficient.", "The values without an axis are for grains of all orientations side by side.", "While one sign of carrier conducts, the coefficient depends on how the relaxation time changes with energy, and not on its length. The second set of values has scattering in proportion to the density of states, which in doped crystals missed measurements by more, nearly always falling short, and sometimes had the wrong sign.", "Doping only moves the Fermi level in the static crystal's bands, which is crude at 10²¹ per cm³. Phonon drag and polarons are left out, and whether the crystal can be so doped or so heated isn't calculated.", "The remaining notes are on the crystal's structure and ground state.", "r²SCAN puts Cu's and Ag's filled d levels too high, so such a compound's gap is typically 0.6 to 1.1 eV too narrow, and can close."], "caution": "Some of these results are doubtful; see the notes after them.", "values": {"net_doping_per_cm3": [1e+18, 1e+19, 1e+20, 1e+21], "seebeck_coefficient_microvolt_per_K": {"300 K": [-310, -133, -36, null], "600 K": [-401, -211, -72, null], "900 K": [-457, -264, -108, null]}, "seebeck_coefficient_with_scattering_by_density_of_states_microvolt_per_K": {"300 K": [-261, -95, -16, null], "600 K": [-348, -162, -33, null], "900 K": [-399, -207, -50, null]}, "seebeck_coefficient_by_axis_microvolt_per_K": {"a": {"300 K": [-310, -134, -36, null], "600 K": [-401, -211, -72, null], "900 K": [-458, -264, -107, null]}, "c": {"300 K": [-309, -132, -35, null], "600 K": [-399, -209, -71, null], "900 K": [-456, -263, -110, null]}}, "conductivity_over_relaxation_time_1e18_per_ohm_m_s": {"300 K": [0.12, 1.1, 9.7, null], "600 K": [0.11, 1.1, 9.5, null], "900 K": [0.1, 1.0, 9.1, null]}, "conductivity_over_relaxation_time_by_axis_1e18_per_ohm_m_s": {"a": {"300 K": [0.13, 1.3, 11, null], "600 K": [0.13, 1.2, 11, null], "900 K": [0.12, 1.2, 10, null]}, "c": {"300 K": [0.085, 0.82, 6.8, null], "600 K": [0.08, 0.78, 6.6, null], "900 K": [0.075, 0.74, 6.4, null]}}, "undoped_seebeck_coefficient_microvolt_per_K": {"900 K": -420}, "undoped_seebeck_coefficient_with_scattering_by_density_of_states_microvolt_per_K": {"900 K": -807}, "undoped_seebeck_coefficient_by_axis_microvolt_per_K": {"a": {"900 K": -410}, "c": {"900 K": -454}}, "undoped_conductivity_over_relaxation_time_1e18_per_ohm_m_s": {"900 K": 0.0001}, "undoped_conductivity_over_relaxation_time_by_axis_1e18_per_ohm_m_s": {"a": {"900 K": 0.00012}, "c": {"900 K": 7.3e-05}}, "undoped_carriers_of_each_sign_per_cm3": {"900 K": 710000000000000.0}, "fermi_level_above_the_conduction_band_bottom_eV": {"300 K": [-0.02, 0.06, 0.29, null], "600 K": [-0.11, 0.03, 0.28, null], "900 K": [-0.22, -0.02, 0.26, null]}, "conductivity_mass_in_electron_masses": {"300 K": [0.24, 0.25, 0.29, null], "600 K": [0.25, 0.26, 0.3, null], "900 K": [0.27, 0.27, 0.31, null]}, "seebeck_mass_in_electron_masses": {"300 K": [0.24, 0.24, 0.26, null], "600 K": [0.24, 0.24, 0.27, null], "900 K": [0.25, 0.25, 0.28, null]}, "highest_power_factor_over_relaxation_time_1e10_W_per_m_K2_s": {"300 K": 2.0, "600 K": 5.6, "900 K": 12}, "doping_at_that_power_factor_per_cm3": {"300 K": 1e+19, "600 K": 3e+20, "900 K": 3e+20}, "seebeck_coefficient_at_that_power_factor_microvolt_per_K": {"300 K": -133, "600 K": -51, "900 K": -74}, "with_a_coefficient_of_at_least_100_microvolt_per_K": {"highest_power_factor_over_relaxation_time_1e10_W_per_m_K2_s": {"600 K": 5.6, "900 K": 11}, "doping_at_that_power_factor_per_cm3": {"600 K": 3e+19, "900 K": 1e+20}, "seebeck_coefficient_at_that_power_factor_microvolt_per_K": {"600 K": -132, "900 K": -101}}, "gap_of_these_bands_eV": 1.66}, "structure": {"cell": {"a": 6.827, "c": 8.137}, "sites": [["Ag", "4d", 0, 0.5, 0.25], ["Ba", "2a", 0, 0, 0], ["Ge", "2b", 0, 0, 0.5], ["S", "8i", 0.189, 0.189, 0.3447]], "relaxed_in": "r²SCAN", "starting_structure": "a measured one from the Crystallography Open Database"}, "ground_state": {"method": "r²SCAN", "program": "dft", "energy_above_hull_meV_per_atom": 0, "magnetic_order": "none"}, "notes_on_the_results": {"notes": ["The bands are r²SCAN's, corrected by a fit to HSE06's own levels at 42 k-points. Near the edges the fit misses a point that is left out of it by about 1 meV, on average.", "The bands have a gap of 1.66 eV, against a gap of 1.04 eV in r²SCAN with spin–orbit coupling.", "Within 0.3 eV of their bottom, the conduction bands have minima at Γ (one valley).", "The undoped values hang on the gap, and the coefficient above all on the assumption that electrons and holes have the same relaxation time. At 900 K they hold only for a perfect crystal, since a real one's defects can outnumber so few carriers. At 900 K the coefficient can be tens of μV/K off, since the sums count no state over 18 kT from the Fermi level. At 300 and 600 K the gap is too wide for the sums to give them.", "A null Seebeck coefficient at one doping is where the Fermi level would lie over 0.5 eV beyond the gap, which wasn't calculated.", "The highest power factor is sought among the dopings of 10¹⁷ to 10²¹ per cm³ that give the coefficient the carriers' own sign, and leave the Fermi level within 0.5 eV of the gap. At 600 and 900 K it is still rising at one of those limits. At 600 and 900 K its coefficient is under 100 μV/K in size, so the carriers' own conduction of heat would leave a poor thermoelectric."], "on_the_method": {"known_error": "In our only tests with gaps over 1 eV in r²SCAN, on three oxides and TiCoSb, whose gaps reach 2.2 eV, it fell short of all 14 measured coefficients, typically by a third."}}, "run_times": {"this_property": ["r²SCAN+SOC single point with band energies, 3 runs (8 atoms, 75 k-points): from 14 s (bands at 27 k-points) to 23 s (bands at 60 k-points) on 16 vCPUs (AMD EPYC), summing to 54 s.", "r²SCAN+SOC single point with band energies, 3 runs (8 atoms, 75 k-points): from 13 s (bands at 4 k-points) to 23 s (bands at 6 k-points) on 4 vCPUs (AMD EPYC), summing to 56 s.", "Gaussian-process model of a hybrid's correction to the bands, 3 runs: 1 to 2 s each on 4 vCPUs (AMD EPYC), summing to 5 s.", "HSE06+SOC single point with band energies, 2 runs (8 atoms, 3×3×3 k-mesh, light settings): 1.9 min (bands at 16 k-points) and 2.7 min (bands at 20 k-points) on 16 vCPUs (AMD EPYC).", "BoltzTraP2, band interpolation and Boltzmann transport (8 atoms, 6 bands, 96 irreducible k-points): 5 s on 4 vCPUs (AMD EPYC).", "BoltzTraP2, band interpolation and search for valleys (8 atoms, 6 bands, 96 irreducible k-points): 9 s on 4 vCPUs (AMD EPYC).", "Together these used 93 vCPU-minutes."]}}